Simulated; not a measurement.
{"formula": "Zn5TeSe4", "space_group": "R3m", "property": "surface energy and band edges", "of": {"face": "(1 1 -2 3)", "terminations": ["Te, with Zn at 0.13 Å beneath it as cut", "Zn, with Se at 0.10 Å, Zn at 0.39 Å, Se at 0.49 Å, Zn at 0.79 Å, Se at 0.88 Å, Zn at 1.18 Å and Se at 1.28 Å beneath it as cut"]}, "method": {"name": "r²SCAN on a slab, with HSE06 for the band edges that are marked so", "program": "dft", "known_error": "We haven't tested such a face's values against measurement."}, "notes": ["The slab's two sides differ, so its energy and stress are their means, and any pair of numbers is in the order of the terminations.", "The slab is bare and stoichiometric. A learned potential (PET-OMat) chose its cut and starting positions, from which r²SCAN relaxed it, with its middle held. A reconstruction may have been missed.", "The remaining notes are on the crystal's structure and ground state.", "With spin–orbit coupling a gap in r²SCAN is usually too narrow, so it needn't be nearer the real one than the gap without."], "caution": "Some of these results are doubtful; see the notes after them.", "values": {"mean_surface_energy_J_per_m2": 0.46, "ionisation_energy_eV": null, "electron_affinity_eV": null, "mean_tensile_surface_stress_averaged_over_directions_N_per_m": 0.2, "outer_atoms_move_out_from_slab_middle_A": [{"Te": 0.69}, {"Zn": -0.93}]}, "structure": {"cell": {"a": 4.072, "c": 49.845}, "sites": [["Zn", "3a", 0, 0, 0], ["Zn", "3a", 0, 0, 0.1946], ["Zn", "3a", 0, 0, 0.398], ["Zn", "3a", 0, 0, 0.593], ["Zn", "3a", 0, 0, 0.7963], ["Te", "3a", 0, 0, 0.6459], ["Se", "3a", 0, 0, 0.049], ["Se", "3a", 0, 0, 0.2439], ["Se", "3a", 0, 0, 0.4473], ["Se", "3a", 0, 0, 0.8456]], "relaxed_in": "r²SCAN", "starting_structure": "a calculated one from the Alexandria database", "slab": {"atoms": 90, "thickness_A": 18.2, "surface_cell": {"a": 7.05, "b": 16.78, "gamma": 94.0}}}, "ground_state": {"method": "r²SCAN", "program": "dft", "energy_above_hull_meV_per_atom": 20, "magnetic_order": "none"}, "notes_on_the_results": {"notes": ["Once relaxed, the slab seems to have an electric field inside, which tilts its levels from one face to the other. So its levels are unreliable, and aren't given as values.", "Relaxing moves Zn atoms by up to 1.2 Å, so the values are of a face that has rearranged, and may no longer end as it was cut.", "The slab has a gap of at most 0.3 eV, because its faces have states of their own or charge passes between them. Moments or a larger reconstruction could widen the gap and lower the energy.", "The cut breaks 6.8 Zn–Se (2.48 Å) and 2.5 Zn–Te (2.57 to 2.64 Å) bonds per nm², for the two new faces together.", "The values leave out spin–orbit coupling, which takes the crystal's gap from 0.98 to 0.72 eV, and can move both band edges.", "Another cut of this face, which the learned potential puts about as low or lower, wasn't calculated to the end or failed a check.", "The remaining notes are on the crystal's structure and ground state.", "Without spin–orbit coupling, a narrow gap in r²SCAN of a compound of Sb, Te, Hg or Tl can be too wide as well as too narrow."]}, "run_times": {"this_property": ["The learned potential PET-OMat, first guess at the structure, which DFT may not use (10 atoms): 16 s on 4 vCPUs (Intel Xeon).", "The learned potential PET-OMat, screening and relaxations of candidate slabs, 3 runs (at most 128 atoms): from 50 s (1 face) to 4.1 min (14 faces) on 16 vCPUs (AMD EPYC), summing to 6.4 min.", "r²SCAN relaxation in a fixed cell, 6 runs (cell with vacuum): from 39 s (50 atoms, 8 k-points, 4 steps) to 3.9 min (90 atoms, 8 k-points, 6 steps) on 16 vCPUs (AMD EPYC), summing to 12 min.", "r²SCAN single point, 15 runs: from 17 s (50 atoms, 3 k-points, cell with vacuum) to 8.5 min (90 atoms, 32 k-points, cell with vacuum) on 16 vCPUs (AMD EPYC), summing to 33 min.", "r²SCAN single point, 3 runs (10 atoms): from 25 s (119 k-points) to 41 s (136 k-points) on 4 vCPUs (AMD EPYC), summing to 1.8 min.", "r²SCAN single point with band energies, 3 runs (cell with vacuum): from 3.4 min (80 atoms, 8 k-points, bands at 17 k-points) to 3.9 min (90 atoms, 8 k-points, bands at 17 k-points) on 16 vCPUs (AMD EPYC), summing to 11 min.", "r²SCAN single point with band energies (10 atoms, 100 k-points, bands at 1 k-point): 13 s on 4 vCPUs (AMD EPYC).", "HSE06 single point, 4 runs: from 28 s (10 atoms, 100 k-points) to 4.1 min (60 atoms, 3 k-points, cell with vacuum) on 16 vCPUs (AMD EPYC), summing to 9.5 min.", "Together these used 19 vCPU-hours.", "These runs were for 4 cuts of its faces together."]}}